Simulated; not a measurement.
{"formula": "Ir2MnAl", "space_group": "P4/mmm", "property": "Bader charges", "method": {"name": "r²SCAN, with Bader's analysis of the density", "program": "our DFT code", "known_error": "In our tests on over 100 crystals, our DFT code's and VASP's mean charges of an element differed by 0.01 e in the median, and by about 0.3 e at most, in perchlorates, where our DFT code's match a calculation with all the electrons."}, "notes": ["A Bader charge is not an oxidation state: in a salt it's usually smaller, and in an alloy it also counts how the atoms share the space.", "Our own script averages the atoms' charges, and gives any maximum of the density on a bond between two like atoms of a non-metal or metalloid to those atoms.", "Electrons between the atoms, as in an electride, count as an atom's unless the density has a maximum there.", "The values leave out spin–orbit coupling.", "The remaining notes are on the crystal's structure and ground state.", "r²SCAN can give a metal moments that are too large, or that the real one lacks, and can choose the wrong order."], "caution": "The crystal's structure or ground state is in some doubt; see the notes after the results.", "values": {"mean_charges_e": {"Ir": -1.6, "Mn": 0.96, "Al": 2.23}, "mean_basin_volumes_Å3": {"Ir": 20.5, "Mn": 9.1, "Al": 4.4}}, "structure": {"cell": {"a": 4.274, "c": 2.987}, "sites": [["Ir", "2e", 0, 0.5, 0.5], ["Mn", "1a", 0, 0, 0], ["Al", "1c", 0.5, 0.5, 0]], "relaxed_in": "r²SCAN", "starting_structure": "a calculated one from the Open Quantum Materials Database"}, "ground_state": {"method": "r²SCAN", "program": "our DFT code", "energy_above_hull_meV_per_atom": 21, "magnetic_order": "antiferromagnetic", "kind_of_order_is_decided_in_this_method": false}, "notes_on_the_results": {"notes": ["The remaining notes are on the crystal's structure and ground state.", "The magnetic order is undecided, since the lowest states are too close to rank with confidence."]}, "run_times": {"this_property": ["Our DFT code, r²SCAN single point with Bader charges (16 atoms, 1,024 k-points, spin-polarised): 42 s on 16 vCPUs (Intel Xeon)."]}}